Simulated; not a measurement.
{"material": "amorphous SiO₂/largely crystalline HfO₂ with an oxide layer of 75% Sc and 25% In", "family": "dipole layers between amorphous silica and largely crystalline hafnia", "design": {"dopant": "Sc", "codopant": "In", "share": 25}, "added_cations_1e14_per_cm2": {"In": 1.81, "Sc": 5.44}, "method": "Learned potentials made this structure. NEP89 quenched the two films, and PET-MAD relaxed them, and then, with every mass set to 25 u, melted the middle of the stack at 5000 K, held it at 3200 K for 4.5 ps, cooled it to 1400 K in 9 ps and then to 100 K, and relaxed it. r²SCAN at 500 eV (PAW, Γ point, dipole correction) then relaxed it for up to 12 steps, towards 0.12 eV/Å. Atoms tagged 0 stayed where the potentials put them, and those tagged 2 moved as one body. The undoped stacks' and crystalline oxides' values were calculated beforehand in the DFT code, with the same PAW files. A threshold shift is the vacuum step of a blank, which is the same stack with a layer of HfO₂, less this stack's.", "check_against_measurements": "This method missed its check: for six elements, differences between mean shifts were 0.32 V off, where 0.25 was allowed and predicting no change gives 0.44. That supports a large change's direction, and not its size. The other quantities are unchecked. No measured shift was compared for In. Measured with Sc alone, in other stacks: −0.05 V for a whole film of its oxide, with fixed charge taken out (Adachi et al., ECS Transactions 11(4), 157, 2007).", "limits": "There is no silicon channel, gate metal or fixed charge, and the layer was put at the interface by hand. The potentials have no explicit long-range electrostatics. PET-MAD's energies favour large dipoles more than r²SCAN's do, so it probably exaggerates differences between layers. The slab's free faces can set its gap. The melt's height is fixed by an assumed volume for each oxide, which the added thickness mostly repeats.", "note": "This is one small glass. Its step scatters from glass to glass by 0.6 to 1.2 V, depending on the layer, so only the mean of many is a prediction. A state's shares are as the DFT code divides it among the atoms, and another division would give other shares.", "zero_of_the_shifts": "The blank only adds HfO₂ to HfO₂, which should shift nothing, yet its vacuum step lies 0.26 ± 0.05 V from that of the stack with no layer, for an unknown cause. So the zero of these shifts is unsure by about that much, and those from the blank were mostly more negative than the measured ones. This layer's mean shift is negative from the blank and positive from the stack with no layer, so the calculation doesn't show which way it moves a threshold.", "threshold_shift_of_all_cells_V": {"mean": -0.006, "standard_error": 0.071, "cells": 124, "mean_from_the_stack_with_no_layer": 0.261}, "r2SCAN": {"vacuum_step_hafnia_less_silica_eV": -1.31, "slab_gap_eV": 3.592, "highest_filled_state_shares": {"O": 0.94, "Si": 0.0, "Hf": 0.01, "Sc": 0.04, "In": 0.0}, "lowest_empty_state_shares": {"O": 0.53, "Si": 0.05, "Hf": 0.02, "Sc": 0.07, "In": 0.34}, "threshold_shift_V": -0.35, "largest_force_left_eV_per_angstrom": 0.108, "dopants": {"In": {"effective_coordination_number": 3.95, "oxygen_bond_angstrom": 2.071, "share_of_its_oxygens_on_Si": 0.62, "share_of_its_oxygens_on_Hf": 0.38}, "Sc": {"effective_coordination_number": 4.47, "oxygen_bond_angstrom": 2.046, "share_of_its_oxygens_on_Si": 0.36, "share_of_its_oxygens_on_Hf": 0.59}}, "Si_O_Si_bridges": 43, "oxygens_on_one_Si": 10, "O_O_bonds": 0}, "structure_from_the_learned_potentials": {"cell_angstrom": [10.5, 10.5, 29.0], "elements": "O O O O O O Si O O O O Si O Si O O O O O O Si Si O O O Si O O Si Si O O Si O O O Si Si O O O Si O Si O Si O O O O O Si Si Si O O Si Si O Si O Si O Si O O O Si O O O Si O Hf Hf O O Hf O Hf Hf O O Hf O O Hf O O O O O Hf Hf Hf O O O O O O Hf O Hf O O O Hf O Hf O Hf Hf Hf O O Hf O O O O O O Hf O O O O O O O O Hf O O O Hf Hf O O Hf Hf O O Sc Sc O O O In O O Sc O O In Sc O O O Sc O O Sc", "tags": "01110010100100101010101110010100001011001011010001100111001001001101110112221122112222222111111122212222122211122111112121111222112112212122211111111111111111111111", "positions_angstrom": [[5.513, 0.102, 5.72], [9.469, 0.59, 9.979], [10.146, 6.342, 12.372], [6.215, 6.876, 10.486], [1.048, 9.253, 6.484], [4.401, 6.578, 8.609], [4.37, 3.646, 9.841], [0.268, 1.223, 5.679], [7.072, 1.867, 12.224], [9.171, 1.807, 7.666], [7.974, 6.078, 5.551], [3.287, 1.556, 12.703], [6.774, 4.021, 6.53], [9.333, 6.546, 8.293], [8.036, 9.755, 12.245], [2.059, 8.61, 8.798], [9.942, 8.693, 10.94], [5.366, 3.629, 8.611], [9.518, 6.422, 9.871], [2.837, 3.448, 9.171], [5.147, 7.65, 9.544], [8.251, 4.642, 6.33], [1.446, 5.429, 13.936], [6.841, 4.88, 12.257], [3.638, 2.643, 13.864], [6.03, 10.327, 8.735], [4.247, 4.987, 6.567], [6.293, 0.229, 10.263], [10.263, 1.562, 8.818], [2.414, 8.424, 10.342], [8.074, 7.434, 7.738], [4.642, 2.486, 6.312], [9.298, 1.867, 6.045], [9.106, 3.44, 5.608], [10.391, 0.274, 12.437], [2.879, 0.58, 6.22], [5.828, 1.291, 11.422], [0.462, 4.932, 12.696], [4.71, 0.629, 8.194], [7.489, 8.835, 5.624], [4.924, 2.438, 10.733], [4.408, 0.924, 6.604], [1.519, 7.153, 10.796], [1.255, 9.957, 12.654], [7.22, 0.104, 7.681], [5.434, 6.831, 14.303], [5.75, 8.758, 8.497], [9.016, 5.047, 7.719], [2.831, 7.26, 6.663], [2.374, 2.129, 11.478], [2.002, 9.702, 11.237], [1.318, 0.357, 6.6], [1.547, 7.996, 7.39], [1.718, 3.223, 10.427], [4.987, 5.47, 15.068], [1.389, 4.49, 11.393], [7.268, 7.373, 6.305], [4.265, 6.544, 6.987], [4.624, 0.668, 12.376], [5.257, 3.793, 6.998], [1.049, 0.831, 8.137], [5.7, 5.769, 11.592], [5.643, 7.14, 6.344], [7.098, 10.354, 6.069], [4.499, 4.925, 10.845], [4.012, 8.286, 10.517], [0.276, 7.023, 7.673], [9.33, 10.154, 11.333], [4.774, 8.157, 14.983], [0.347, 2.795, 9.684], [8.124, 0.929, 5.407], [10.402, 7.16, 11.004], [9.399, 5.819, 15.66], [0.401, 1.902, 23.162], [0.401, 7.156, 23.16], [5.654, 3.055, 23.584], [2.156, 10.238, 19.818], [5.6, 3.522, 18.294], [9.155, 8.306, 23.585], [9.152, 9.741, 22.056], [0.215, 0.634, 19.491], [9.089, 9.903, 19.861], [2.146, 8.304, 23.586], [7.401, 7.158, 23.165], [7.401, 0.652, 21.576], [3.9, 0.652, 21.574], [2.151, 4.49, 22.063], [5.652, 8.306, 23.593], [9.152, 5.864, 23.534], [5.669, 4.806, 19.958], [3.472, 2.086, 18.188], [2.128, 7.236, 19.355], [5.551, 9.355, 16.71], [1.973, 8.728, 17.987], [7.356, 0.841, 19.366], [8.924, 7.308, 19.298], [7.405, 3.378, 21.769], [3.901, 5.903, 21.578], [0.404, 5.895, 21.581], [7.085, 8.27, 17.477], [0.403, 3.369, 21.771], [3.901, 7.154, 23.165], [5.648, 0.614, 23.53], [2.15, 9.739, 22.055], [2.162, 8.066, 16.1], [0.401, 8.619, 21.762], [2.154, 5.862, 23.535], [5.653, 4.495, 22.059], [6.751, 10.302, 15.288], [4.212, 0.484, 19.358], [3.848, 0.013, 15.756], [5.651, 9.743, 22.061], [9.155, 4.493, 22.062], [7.112, 6.382, 19.394], [5.399, 7.301, 19.402], [9.139, 4.798, 19.917], [2.139, 3.679, 18.108], [5.831, 9.992, 20.008], [2.149, 3.051, 23.592], [7.062, 5.188, 17.75], [3.902, 3.377, 21.774], [7.541, 2.683, 17.997], [2.152, 4.676, 19.938], [3.864, 6.106, 19.562], [3.931, 4.828, 18.01], [9.15, 0.612, 23.529], [3.902, 8.626, 21.776], [0.401, 0.645, 21.577], [0.618, 2.304, 18.403], [5.648, 2.078, 19.704], [7.4, 5.904, 21.581], [0.224, 7.474, 17.631], [9.028, 8.873, 17.719], [9.152, 3.054, 23.588], [5.649, 5.864, 23.533], [3.924, 9.317, 18.075], [7.402, 1.908, 23.158], [0.2, 6.243, 19.348], [7.4, 8.626, 21.774], [2.15, 0.609, 23.527], [3.9, 1.904, 23.159], [9.35, 3.4, 18.55], [9.111, 1.974, 19.895], [0.348, 4.791, 17.971], [0.246, 7.202, 15.443], [7.615, 5.27, 15.728], [0.437, 9.991, 17.852], [7.764, 3.301, 15.063], [2.409, 3.497, 16.132], [3.194, 4.594, 14.553], [1.239, 8.679, 13.638], [9.893, 3.787, 12.964], [3.759, 1.945, 16.0], [5.828, 0.562, 17.703], [7.042, 7.032, 14.496], [7.946, 9.024, 14.154], [7.958, 3.42, 13.036], [2.329, 0.426, 13.467], [5.45, 2.824, 16.358], [8.393, 0.332, 17.582], [7.146, 1.606, 16.213], [4.944, 6.671, 12.762], [9.372, 8.682, 15.629], [3.009, 9.129, 14.68]]}, "structure_after_r2SCAN": {"cell_angstrom": [10.5, 10.5, 29.0], "elements": "O O O O O O Si O O O O Si O Si O O O O O O Si Si O O O Si O O Si Si O O Si O O O Si Si O O O Si O Si O Si O O O O O Si Si Si O O Si Si O Si O Si O Si O O O Si O O O Si O Hf Hf O O Hf O Hf Hf O O Hf O O Hf O O O O O Hf Hf Hf O O O O O O Hf O Hf O O O Hf O Hf O Hf Hf Hf O O Hf O O O O O O Hf O O O O O O O O Hf O O O Hf Hf O O Hf Hf O O Sc Sc O O O In O O Sc O O In Sc O O O Sc O O Sc", "tags": "01110010100100101010101110010100001011001011010001100111001001001101110112221122112222222111111122212222122211122111112121111222112112212122211111111111111111111111", "positions_angstrom": [[5.513, 0.102, 5.72], [9.457, 0.602, 9.931], [10.155, 6.377, 12.349], [6.231, 6.878, 10.44], [1.048, 9.253, 6.484], [4.401, 6.578, 8.609], [4.359, 3.635, 9.83], [0.268, 1.223, 5.679], [7.04, 1.864, 12.208], [9.171, 1.807, 7.666], [7.974, 6.078, 5.551], [3.269, 1.585, 12.583], [6.774, 4.021, 6.53], [9.333, 6.546, 8.293], [7.986, 9.732, 12.072], [2.059, 8.61, 8.798], [9.977, 8.712, 10.853], [5.366, 3.629, 8.611], [9.533, 6.414, 9.868], [2.837, 3.448, 9.171], [5.142, 7.66, 9.534], [8.251, 4.642, 6.33], [1.547, 5.533, 13.805], [6.874, 4.907, 12.191], [3.689, 2.721, 13.654], [6.03, 10.327, 8.735], [4.247, 4.987, 6.567], [6.29, 0.245, 10.248], [10.263, 1.562, 8.818], [2.421, 8.457, 10.337], [8.074, 7.434, 7.738], [4.642, 2.486, 6.312], [9.298, 1.867, 6.045], [9.106, 3.44, 5.608], [10.325, 0.285, 12.383], [2.879, 0.58, 6.22], [5.8, 1.275, 11.412], [0.517, 4.982, 12.64], [4.71, 0.629, 8.194], [7.489, 8.835, 5.624], [4.876, 2.423, 10.738], [4.408, 0.924, 6.604], [1.546, 7.184, 10.812], [1.223, 10.031, 12.582], [7.22, 0.104, 7.681], [5.495, 6.905, 14.171], [5.75, 8.758, 8.497], [9.016, 5.047, 7.719], [2.831, 7.26, 6.663], [2.305, 2.115, 11.389], [1.999, 9.765, 11.182], [1.318, 0.357, 6.6], [1.547, 7.996, 7.39], [1.693, 3.251, 10.379], [5.102, 5.551, 14.962], [1.414, 4.543, 11.314], [7.268, 7.373, 6.305], [4.265, 6.544, 6.987], [4.575, 0.619, 12.316], [5.257, 3.793, 6.998], [1.049, 0.831, 8.137], [5.712, 5.768, 11.53], [5.643, 7.14, 6.344], [7.098, 10.354, 6.069], [4.507, 4.914, 10.824], [4.02, 8.313, 10.511], [0.276, 7.023, 7.673], [9.309, 10.144, 11.249], [4.856, 8.234, 14.837], [0.317, 2.827, 9.648], [8.124, 0.929, 5.407], [10.424, 7.18, 10.977], [9.465, 5.966, 15.382], [0.441, 2.11, 22.836], [0.442, 7.365, 22.834], [5.694, 3.263, 23.257], [2.179, 10.427, 19.516], [5.661, 3.72, 17.965], [9.196, 8.514, 23.258], [9.193, 9.95, 21.73], [0.25, 0.831, 19.165], [9.138, 10.096, 19.544], [2.187, 8.512, 23.26], [7.441, 7.366, 22.839], [7.441, 0.86, 21.249], [3.941, 0.86, 21.247], [2.192, 4.699, 21.737], [5.692, 8.514, 23.266], [9.192, 6.072, 23.207], [5.715, 5.011, 19.63], [3.466, 2.229, 17.907], [2.182, 7.416, 19.08], [5.602, 9.468, 16.525], [2.02, 8.913, 17.732], [7.392, 1.037, 19.057], [8.989, 7.484, 19.029], [7.445, 3.587, 21.442], [3.942, 6.112, 21.252], [0.445, 6.103, 21.254], [7.167, 8.378, 17.233], [0.443, 3.577, 21.445], [3.941, 7.363, 22.838], [5.689, 0.822, 23.204], [2.191, 9.948, 21.729], [2.272, 8.149, 15.889], [0.442, 8.827, 21.436], [2.195, 6.07, 23.208], [5.693, 4.703, 21.733], [6.754, 10.393, 15.057], [4.244, 0.68, 19.069], [3.899, 0.089, 15.519], [5.691, 9.951, 21.734], [9.196, 4.701, 21.736], [7.162, 6.584, 19.052], [5.425, 7.478, 19.023], [9.182, 4.975, 19.596], [2.163, 3.844, 17.796], [5.879, 10.185, 19.692], [2.19, 3.259, 23.265], [7.15, 5.333, 17.449], [3.942, 3.586, 21.448], [7.568, 2.832, 17.684], [2.19, 4.86, 19.62], [3.91, 6.277, 19.232], [3.962, 4.987, 17.685], [9.191, 0.82, 23.202], [3.943, 8.834, 21.449], [0.441, 0.853, 21.25], [0.641, 2.487, 18.085], [5.679, 2.284, 19.384], [7.441, 6.113, 21.254], [0.284, 7.654, 17.369], [9.099, 9.032, 17.464], [9.192, 3.262, 23.262], [5.69, 6.072, 23.207], [3.958, 9.491, 17.836], [7.442, 2.116, 22.832], [0.26, 6.406, 19.048], [7.441, 8.834, 21.448], [2.19, 0.818, 23.201], [3.941, 2.112, 22.833], [9.376, 3.584, 18.225], [9.146, 2.17, 19.571], [0.396, 4.97, 17.656], [0.342, 7.325, 15.197], [7.696, 5.374, 15.435], [0.488, 10.178, 17.534], [7.843, 3.388, 14.837], [2.447, 3.598, 15.85], [3.327, 4.69, 14.34], [1.247, 8.725, 13.52], [9.987, 3.802, 12.896], [3.784, 2.022, 15.777], [5.855, 0.726, 17.416], [7.102, 7.116, 14.261], [7.963, 9.09, 14.003], [8.04, 3.433, 12.854], [2.271, 0.521, 13.394], [5.465, 2.944, 16.07], [8.418, 0.484, 17.282], [7.179, 1.718, 15.93], [4.92, 6.673, 12.67], [9.445, 8.811, 15.396], [3.096, 9.195, 14.461]]}, "run_times": ["melt and quench of 2 cells with the learned potential PET-MAD, 64 runs (164 atoms): 2,433 to 5,319 s each on 4 vCPUs (AMD EPYC, Intel Xeon).", "r²SCAN relaxation, 126 runs (164 atoms): 102 to 1,076 s each on 16 vCPUs (AMD EPYC, Intel Xeon).", "HSE06 single point, 4 runs (164 atoms): 652 to 1,494 s each on 16 vCPUs (AMD EPYC, Intel Xeon)."]}